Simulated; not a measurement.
{"formula": "CsHgAsS3", "space_group": "P2_1/c", "property": "electric field gradients and quadrupole couplings", "method": {"name": "r²SCAN+rVV10", "program": "dft", "known_error": "These runs use's own PAW data, which differ from the ground state's."}, "notes": ["The gradients are for atoms at rest. Vzz is the tensor's principal value of largest size. A coupling is the size of eQVzz/h, for the isotope's tabulated quadrupole moment Q (Stone, IAEA, INDC(NDS)-0833, 2021). A site's number counts its element's sites in the structure's order.", "Spin–orbit coupling is left out, which can move the gradients at and beside Hg. In our tests it moved some heavy elements' by next to nothing, and Bi's in Bi₂Se₃ by over half.", "We haven't compared a gradient at Hg with measurement, so the known error doesn't cover it.", "The remaining notes are on the crystal's structure and ground state.", "The gap in r²SCAN+rVV10 is typically 20 to 30% too narrow, by our tests."], "caution": "Some of these results are doubtful; see the notes after them.", "values": {"sites": {"Cs": {"Vzz_1e21_V_per_m2": -3.38, "asymmetry": 0.85, "isotope": "133Cs", "quadrupole_coupling_size_MHz": 0.28, "highest_NQR_line_MHz": 0.055}, "Hg": {"Vzz_1e21_V_per_m2": 26.2, "asymmetry": 0.75, "Vzz_axis": "at 79° to its shortest bond (to S)", "isotope": "201Hg", "quadrupole_coupling_size_MHz": 245, "highest_NQR_line_MHz": 134}, "As": {"Vzz_1e21_V_per_m2": -19.8, "asymmetry": 0.32, "isotope": "75As", "quadrupole_coupling_size_MHz": 149, "highest_NQR_line_MHz": 75.9}, "S1": {"Vzz_1e21_V_per_m2": 14.7, "asymmetry": 0.97, "isotope": "33S", "quadrupole_coupling_size_MHz": 24.6, "highest_NQR_line_MHz": 14.1}, "S2": {"Vzz_1e21_V_per_m2": -15.6, "asymmetry": 0.75, "isotope": "33S", "quadrupole_coupling_size_MHz": 26.1, "highest_NQR_line_MHz": 14.2}, "S3": {"Vzz_1e21_V_per_m2": -11.0, "asymmetry": 0.78, "isotope": "33S", "quadrupole_coupling_size_MHz": 18.5, "highest_NQR_line_MHz": 10.2}}}, "structure": {"cell": {"a": 10.092, "b": 6.66, "c": 13.971, "beta": 131.58}, "sites": [["Cs", "4e", 0.1157, 0.2128, 0.181], ["Hg", "4e", 0.4843, 0.1523, 0.1371], ["As", "4e", 0.3997, 0.6422, 0.0332], ["S", "4e", 0.2188, 0.1105, 0.4809], ["S", "4e", 0.2558, 0.6972, 0.346], ["S", "4e", 0.3357, 0.6543, 0.6306]], "relaxed_in": "r²SCAN+rVV10", "starting_structure": "a measured one from the Crystallography Open Database"}, "ground_state": {"method": "r²SCAN+rVV10", "program": "dft", "energy_above_hull_meV_per_atom": 0, "magnetic_order": "none"}, "notes_on_the_results": {"notes": ["Where the asymmetry is near 1, Vzz's sign and axis say little."]}, "run_times": {"this_property": ["r²SCAN+rVV10 single point with electric field gradients (24 atoms, 54 k-points): 57 s on 4 vCPUs (Intel Xeon)."]}}